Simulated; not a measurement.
{"material": "amorphous SiO₂/largely crystalline HfO₂ with an oxide layer of 50% Al and 50% Ta, at 10.9×10¹⁴ cations/cm²", "family": "thinner and thicker dipole layers between amorphous silica and largely crystalline hafnia", "design": {"dopant": "Ta", "codopant": "Al", "share": 50, "cations": 12}, "added_cations_1e14_per_cm2": {"Al": 5.44, "Ta": 5.44}, "method": "Learned potentials made this structure. NEP89 quenched the two films, and PET-MAD relaxed them, and then, with every mass set to 25 u, melted the middle of the stack at 5000 K, held it at 3200 K for 4.5 ps, cooled it to 1400 K in 9 ps and then to 100 K, and relaxed it. r²SCAN at 500 eV (PAW, Γ point, dipole correction) then relaxed it for up to 12 steps, towards 0.12 eV/Å. Atoms tagged 0 stayed where the potentials put them, and those tagged 2 moved as one body. The undoped stacks' and crystalline oxides' values were calculated beforehand in the DFT code, with the same PAW files. A threshold shift is the vacuum step of a blank, which is the same stack with a layer of HfO₂, less this stack's. The blank's layer has as many cations as this one. What HSE06 adds to the blank is taken from a blank with eight. No cell was tested for whether bonds still join the silica to the hafnia.", "check_against_measurements": "At this dose the method failed its check. With La, Al and Y, mean shifts from the blank were 0.37 V off, where predicting no shift gives 0.29, though the three came out in the measured order. From the stack with no layer, which wasn't the check's zero, they were 0.20 V off. The measured values were interpolated or scaled from other doses, and the other elements and quantities are unchecked at this one. Measured with Al alone, in other stacks: +40 mV for each 10¹⁴/cm² (Suarez-Segovia et al., IEEE Electron Device Letters), and +0.12 V for 0.56 nm of its oxide (Zheng et al., IEEE Transactions on Electron Devices, 2022). Measured with Ta alone, in other stacks: about +0.1 V from a cap of unknown dose (Sato et al., VLSI Symposium 2008).", "limits": "There is no silicon channel, gate metal or fixed charge, and the layer was put at the interface by hand. The potentials have no explicit long-range electrostatics. PET-MAD's energies favour large dipoles more than r²SCAN's do, so it probably exaggerates differences between layers. The slab's free faces can set its gap. The melt's height is fixed by an assumed volume for each oxide, which the added thickness mostly repeats.", "note": "This is one small glass. Its step scatters from glass to glass by 0.6 to 1.2 V, depending on the layer, so only the mean of many is a prediction. A state's shares are as the DFT code divides it among the atoms, and another division would give other shares.", "zero_of_the_shifts": "The blank only adds HfO₂ to HfO₂, which should shift nothing, yet its vacuum step lies 0.41 ± 0.05 V from that of the stack with no layer, for an unknown cause. So the zero of these shifts is unsure by about that much, and those from the blank were mostly more negative than the measured ones.", "threshold_shift_of_all_cells_V": {"mean": 0.024, "standard_error": 0.073, "cells": 128, "mean_from_the_stack_with_no_layer": 0.434}, "r2SCAN": {"vacuum_step_hafnia_less_silica_eV": -3.473, "slab_gap_eV": 2.458, "highest_filled_state_shares": {"Si": 0.04, "O": 0.95, "Hf": 0.0, "Ta": 0.0, "Al": 0.01}, "lowest_empty_state_shares": {"Si": 0.0, "O": 0.37, "Hf": 0.19, "Ta": 0.43, "Al": 0.01}, "threshold_shift_V": 2.045, "largest_force_left_eV_per_angstrom": 0.332, "dopants": {"Al": {"effective_coordination_number": 4.0, "oxygen_bond_angstrom": 1.782, "share_of_its_oxygens_on_Si": 0.38, "share_of_its_oxygens_on_Hf": 0.42}, "Ta": {"effective_coordination_number": 4.84, "oxygen_bond_angstrom": 1.919, "share_of_its_oxygens_on_Si": 0.2, "share_of_its_oxygens_on_Hf": 0.44}}, "Si_O_Si_bridges": 41, "oxygens_on_one_Si": 14, "O_O_bonds": 0}, "structure_from_the_learned_potentials": {"cell_angstrom": [10.5, 10.5, 31.0], "elements": "Si Si O O O Si O Si Si O O Si O O Si O O O O O O Si O O Si Si Si Si O O O Si O O O O Si O Si O O O O O Si O O O Si O O Si O Si O O Si O O O Si O Si O O O O O Si O Si O O O O Hf O Hf O Hf O O Hf O Hf Hf O O Hf O O O Hf O Hf O Hf O O O Hf O Hf O Hf Hf O Hf O O O O O O O O O O O O Hf O O O O Hf Hf O O Hf O O O Hf Hf Hf O Hf O O Hf O O O O O O Ta Al Al O O O O Ta O Ta O O Al Ta O Al O O Al O O O Ta O O O Al O O O O Ta O", "tags": "011011000100011110110110101111011001110111111100100100111010000011000100212111112222122221121212211111221112212111212121221212121222212221112211111111111111111111111111111111111111", "positions_angstrom": [[5.265, 9.789, 6.481], [7.587, 5.733, 9.54], [1.31, 5.601, 14.089], [4.364, 3.748, 6.886], [8.613, 5.173, 10.661], [10.464, 5.448, 14.907], [2.082, 4.79, 7.536], [4.171, 7.804, 8.494], [0.012, 1.104, 7.208], [3.264, 9.692, 12.219], [4.382, 6.175, 8.214], [0.307, 8.926, 6.216], [2.952, 1.602, 7.691], [8.068, 2.12, 12.936], [8.876, 9.161, 11.331], [5.476, 3.706, 11.173], [7.026, 6.372, 12.954], [5.263, 8.869, 7.858], [9.815, 2.822, 11.065], [8.791, 9.327, 14.347], [6.665, 4.502, 9.006], [3.591, 8.193, 11.622], [1.814, 2.942, 9.399], [0.81, 10.486, 6.32], [1.7, 9.335, 15.272], [8.231, 9.89, 6.453], [9.933, 8.211, 13.883], [6.504, 7.45, 11.799], [9.595, 6.868, 14.685], [9.038, 0.261, 11.279], [0.596, 0.721, 8.706], [4.525, 3.36, 12.438], [9.394, 4.303, 14.481], [3.448, 6.298, 5.845], [4.139, 8.991, 5.555], [7.344, 8.836, 11.811], [2.957, 0.764, 11.934], [7.433, 2.166, 10.322], [2.056, 1.378, 9.024], [2.542, 7.09, 12.002], [9.275, 8.414, 9.974], [0.979, 8.637, 14.053], [6.612, 6.781, 10.338], [9.126, 6.652, 18.228], [10.052, 4.376, 10.616], [1.664, 1.36, 12.734], [1.498, 8.148, 5.425], [10.365, 4.466, 9.013], [8.583, 1.838, 11.442], [6.758, 9.815, 5.794], [2.825, 8.132, 7.636], [6.253, 3.168, 9.867], [8.307, 6.558, 8.306], [2.994, 7.885, 6.028], [3.913, 8.209, 10.016], [2.751, 0.727, 10.309], [1.264, 1.575, 14.317], [8.932, 0.849, 6.845], [9.803, 8.27, 12.298], [9.318, 9.075, 5.527], [3.603, 5.219, 7.106], [0.397, 2.699, 7.097], [4.455, 2.186, 7.492], [5.073, 0.924, 6.655], [3.288, 4.324, 12.497], [0.679, 5.059, 11.458], [5.297, 2.321, 8.891], [10.45, 8.149, 7.635], [1.056, 3.74, 8.206], [5.038, 7.827, 12.284], [9.045, 8.014, 8.464], [8.076, 9.159, 7.886], [2.085, 5.619, 25.515], [5.19, 8.348, 17.829], [9.08, 5.619, 25.512], [7.413, 0.458, 21.48], [6.949, 6.836, 19.427], [5.444, 8.37, 19.844], [9.002, 1.858, 21.776], [7.087, 5.77, 21.44], [9.073, 2.81, 25.571], [2.079, 0.368, 25.521], [0.331, 1.66, 25.149], [0.335, 0.407, 23.566], [9.054, 3.26, 20.236], [9.087, 9.498, 24.052], [9.085, 0.37, 25.523], [0.33, 3.133, 23.763], [3.832, 6.909, 25.147], [0.302, 2.278, 19.991], [5.427, 7.056, 21.418], [5.582, 8.059, 25.574], [8.841, 8.076, 19.6], [5.578, 0.368, 25.508], [3.9, 0.596, 21.439], [7.34, 0.402, 23.565], [2.083, 4.246, 24.044], [8.968, 4.056, 18.228], [2.075, 7.032, 21.704], [3.385, 6.866, 19.62], [7.374, 5.261, 18.003], [7.13, 4.274, 20.037], [9.078, 4.244, 24.046], [7.318, 5.655, 23.565], [0.222, 6.069, 21.456], [3.815, 5.749, 21.474], [3.738, 1.903, 19.745], [5.575, 4.248, 24.048], [2.085, 2.811, 25.572], [9.132, 9.803, 21.785], [2.082, 8.061, 25.573], [7.56, 2.614, 15.666], [5.721, 1.715, 21.314], [7.771, 1.665, 19.62], [7.337, 8.379, 23.762], [1.579, 1.382, 17.635], [5.578, 5.617, 25.526], [9.106, 4.56, 21.837], [3.82, 0.4, 23.56], [2.184, 9.648, 21.97], [5.583, 9.49, 24.044], [5.575, 2.809, 25.572], [4.117, 4.426, 19.845], [3.833, 8.375, 23.754], [6.082, 3.704, 17.763], [3.827, 1.659, 25.141], [2.135, 3.14, 20.148], [3.829, 3.123, 23.747], [5.499, 4.58, 22.014], [7.332, 6.908, 25.149], [0.335, 8.379, 23.752], [0.337, 5.656, 23.56], [7.325, 3.129, 23.753], [0.263, 0.791, 21.555], [0.335, 6.912, 25.143], [2.084, 9.497, 24.046], [3.836, 5.652, 23.563], [5.609, 2.741, 19.534], [7.044, 5.608, 16.061], [5.662, 9.745, 21.872], [7.328, 1.662, 25.143], [9.087, 8.059, 25.575], [7.159, 9.546, 19.717], [8.798, 7.0, 21.331], [1.998, 8.847, 18.376], [7.702, 10.102, 16.828], [0.361, 4.94, 19.769], [7.17, 9.779, 15.143], [8.882, 2.645, 14.399], [2.388, 2.768, 16.732], [4.745, 6.291, 14.674], [9.392, 9.99, 18.647], [6.014, 1.15, 18.024], [2.102, 4.456, 21.753], [4.547, 7.564, 16.233], [0.305, 7.698, 20.102], [0.777, 10.263, 18.059], [4.204, 5.966, 17.133], [0.379, 5.349, 16.495], [10.284, 5.27, 18.068], [2.094, 8.513, 20.331], [2.156, 0.337, 14.996], [3.399, 5.371, 18.496], [0.514, 9.42, 16.401], [5.546, 3.738, 13.774], [1.985, 5.506, 12.497], [5.875, 0.656, 15.038], [4.191, 1.758, 12.367], [10.177, 1.47, 14.567], [6.276, 5.385, 14.351], [2.29, 4.002, 18.109], [1.765, 2.87, 15.134], [4.113, 2.595, 16.388], [7.667, 0.289, 18.444], [2.143, 1.733, 21.686], [3.012, 8.476, 15.757], [0.983, 10.206, 20.034], [3.822, 9.549, 20.081], [5.886, 2.095, 16.348], [6.122, 8.294, 15.284]]}, "structure_after_r2SCAN": {"cell_angstrom": [10.5, 10.5, 31.0], "elements": "Si Si O O O Si O Si Si O O Si O O Si O O O O O O Si O O Si Si Si Si O O O Si O O O O Si O Si O O O O O Si O O O Si O O Si O Si O O Si O O O Si O Si O O O O O Si O Si O O O O Hf O Hf O Hf O O Hf O Hf Hf O O Hf O O O Hf O Hf O Hf O O O Hf O Hf O Hf Hf O Hf O O O O O O O O O O O O Hf O O O O Hf Hf O O Hf O O O Hf Hf Hf O Hf O O Hf O O O O O O Ta Al Al O O O O Ta O Ta O O Al Ta O Al O O Al O O O Ta O O O Al O O O O Ta O", "tags": "011011000100011110110110101111011001110111111100100100111010000011000100212111112222122221121212211111221112212111212121221212121222212221112211111111111111111111111111111111111111", "positions_angstrom": [[5.265, 9.789, 6.481], [7.614, 5.72, 9.541], [1.26, 5.4, 14.038], [4.364, 3.748, 6.886], [8.642, 5.145, 10.665], [10.408, 5.424, 14.832], [2.082, 4.79, 7.536], [4.171, 7.804, 8.494], [0.012, 1.104, 7.208], [3.358, 9.641, 12.213], [4.382, 6.175, 8.214], [0.307, 8.926, 6.216], [2.952, 1.602, 7.691], [8.105, 2.078, 12.9], [8.951, 9.127, 11.362], [5.496, 3.703, 11.165], [7.16, 6.179, 12.984], [5.263, 8.869, 7.858], [9.84, 2.797, 11.067], [9.168, 9.407, 14.39], [6.665, 4.502, 9.006], [3.698, 8.119, 11.652], [1.808, 2.938, 9.405], [0.81, 10.486, 6.32], [2.004, 9.181, 15.233], [8.231, 9.89, 6.453], [10.187, 8.228, 13.836], [6.612, 7.327, 11.908], [9.696, 6.909, 14.622], [8.997, 0.228, 11.25], [0.596, 0.721, 8.706], [4.613, 3.315, 12.46], [9.14, 4.449, 14.298], [3.448, 6.298, 5.845], [4.139, 8.991, 5.555], [7.528, 8.675, 12.06], [3.046, 0.714, 11.912], [7.444, 2.168, 10.296], [2.056, 1.378, 9.024], [2.67, 6.997, 12.064], [9.228, 8.355, 10.002], [1.266, 8.435, 14.055], [6.682, 6.762, 10.404], [9.516, 6.362, 18.436], [10.083, 4.354, 10.607], [1.759, 1.307, 12.75], [1.498, 8.148, 5.425], [10.365, 4.466, 9.013], [8.594, 1.814, 11.385], [6.758, 9.815, 5.794], [2.825, 8.132, 7.636], [6.255, 3.17, 9.849], [8.307, 6.558, 8.306], [2.994, 7.885, 6.028], [3.968, 8.161, 10.043], [2.768, 0.719, 10.307], [1.396, 1.537, 14.325], [8.932, 0.849, 6.845], [10.076, 8.406, 12.263], [9.318, 9.075, 5.527], [3.603, 5.219, 7.106], [0.397, 2.699, 7.097], [4.455, 2.186, 7.492], [5.073, 0.924, 6.655], [3.342, 4.23, 12.584], [0.732, 5.017, 11.441], [5.297, 2.321, 8.891], [10.45, 8.149, 7.635], [1.056, 3.74, 8.206], [5.144, 7.76, 12.348], [9.045, 8.014, 8.464], [8.076, 9.159, 7.886], [2.413, 5.281, 25.573], [5.549, 7.88, 17.788], [9.409, 5.281, 25.57], [7.704, 0.12, 21.525], [7.277, 6.515, 19.506], [5.695, 7.951, 19.738], [9.306, 1.511, 21.857], [7.39, 5.457, 21.501], [9.402, 2.471, 25.629], [2.408, 0.03, 25.579], [0.66, 1.322, 25.207], [0.664, 0.069, 23.624], [9.342, 2.922, 20.309], [9.416, 9.16, 24.11], [9.414, 0.032, 25.581], [0.659, 2.795, 23.821], [4.161, 6.571, 25.205], [0.614, 1.993, 20.09], [5.751, 6.731, 21.462], [5.91, 7.72, 25.632], [9.148, 7.81, 19.756], [5.906, 0.03, 25.566], [4.242, 0.28, 21.493], [7.669, 0.063, 23.623], [2.412, 3.908, 24.102], [9.315, 3.736, 18.33], [2.423, 6.699, 21.748], [3.777, 6.612, 19.677], [7.749, 5.031, 18.053], [7.458, 3.949, 20.125], [9.406, 3.906, 24.104], [7.647, 5.317, 23.623], [0.54, 5.765, 21.516], [4.141, 5.445, 21.525], [4.062, 1.627, 19.817], [5.904, 3.91, 24.106], [2.413, 2.473, 25.63], [9.441, 9.445, 21.781], [2.411, 7.723, 25.631], [7.561, 2.893, 15.52], [6.051, 1.404, 21.347], [8.099, 1.33, 19.681], [7.665, 8.041, 23.82], [1.842, 1.085, 17.686], [5.906, 5.278, 25.584], [9.469, 4.218, 21.904], [4.149, 0.061, 23.618], [2.518, 9.324, 22.032], [5.912, 9.152, 24.102], [5.904, 2.471, 25.63], [4.365, 4.166, 19.844], [4.162, 8.037, 23.812], [6.312, 3.557, 17.856], [4.156, 1.321, 25.199], [2.446, 2.84, 20.23], [4.158, 2.785, 23.805], [5.802, 4.233, 22.057], [7.66, 6.57, 25.207], [0.664, 8.041, 23.81], [0.665, 5.318, 23.618], [7.654, 2.791, 23.811], [0.588, 0.48, 21.604], [0.664, 6.574, 25.201], [2.413, 9.159, 24.104], [4.165, 5.314, 23.621], [5.921, 2.482, 19.594], [7.317, 5.565, 16.242], [5.975, 9.473, 22.001], [7.656, 1.324, 25.201], [9.416, 7.721, 25.633], [7.399, 9.245, 19.741], [9.097, 6.661, 21.443], [2.267, 8.483, 18.446], [7.993, 9.87, 16.857], [0.759, 4.699, 19.822], [7.47, 9.624, 15.144], [8.94, 2.67, 14.285], [2.586, 2.498, 16.792], [5.229, 5.966, 14.79], [9.697, 9.682, 18.713], [6.354, 0.999, 18.028], [2.449, 4.119, 21.847], [4.792, 7.26, 16.111], [0.602, 7.471, 20.295], [1.065, 9.944, 18.107], [3.985, 5.855, 17.042], [0.219, 5.114, 16.401], [10.623, 4.956, 18.101], [2.43, 8.212, 20.381], [2.216, 0.24, 14.984], [3.613, 5.111, 18.504], [0.892, 9.122, 16.443], [5.704, 3.633, 13.734], [2.054, 5.414, 12.483], [6.273, 0.593, 15.115], [4.278, 1.705, 12.36], [10.296, 1.63, 14.568], [6.82, 5.024, 14.403], [2.467, 3.742, 18.142], [1.992, 2.742, 15.211], [4.324, 2.357, 16.494], [7.94, -0.016, 18.482], [2.462, 1.416, 21.754], [3.406, 8.43, 15.625], [1.368, 9.946, 20.076], [4.178, 9.252, 20.13], [6.103, 2.017, 16.392], [6.385, 8.185, 15.259]]}, "run_times": ["melt and quench of 2 cells with the learned potential PET-MAD, 64 runs (180 atoms): 3,320 to 6,117 s each on 4 vCPUs (AMD EPYC, Intel Xeon).", "r²SCAN relaxation, 128 runs (180 atoms): 128 to 906 s each on 16 vCPUs (AMD EPYC, Intel Xeon).", "HSE06 single point, 4 runs (180 atoms): 454 to 671 s each on 16 vCPUs (AMD EPYC)."]}